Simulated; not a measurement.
{"reaction": "[Ga(H₂O)₆]³⁺ + C₃H₅O₃⁻ ⇌ [Ga(C₃H₅O₃)(H₂O)₄]²⁺ + 2 H₂O", "what": "Binding of C₃H₅O₃⁻, to give Ga(III) with 1 × L-lactate, at a net charge of +2", "ligand": {"name": "L-lactate", "as_a_neutral_molecule": "C₃H₆O₃", "SMILES_without_its_movable_protons,_and_with_its_donors_numbered": "[O-:1][C@@H](C)C([O-:2])=[O:3]"}, "about": "An equilibrium in water at 25 °C and infinite dilution, of the sort that decides what wet etches, cleans and polishes dissolve and keep in solution. A complex here has one central atom, and is given in its lowest form found, with whatever number of bound waters that has. Ions and ligands are crossed to fill series, so many of these species would really precipitate, polymerise or react further, or form too slowly to be seen, and none of that is considered.", "series": ["Binding of C₃H₅O₃⁻, to give M(III) with 1 × L-lactate, at a net charge of +2", "Binding of L, with a charge of −1, to give Ga(III) with 1 × L, at a net charge of +2", "Binding of C₃H₅O₃⁻, to give Ga(III) with n × L-lactate, at a net charge of +3 − n"], "method": {"solvent": "There are two models of the water, both inside a continuum. The fuller one gives each solute 12 explicit outer waters, beyond any that are bound to its centre. The other has no outer waters. The continuum has no hydrogen bonds, and hydrates small or highly charged ions too weakly, so without outer waters a reaction that neutralises charge is often too favourable by many powers of ten.", "structures": "The learned potential OrbMol-v2, with a cheap continuum and corrections from DFT, searched the number of bound waters, the donors, the protons' places, the shape and the conformation. The lowest forms were then relaxed in B3LYP-D4 by PySCF, in C-PCM water with SMD's radii, with def2-SVP on H to F, def2-TZVP on heavier atoms (less the main groups' f functions), and diffuse functions on N, chalcogens and halogens. They were ranked by their free energy in ωB97M-V, the main method, less 8 kJ/mol for each bound water, which is our estimate of its gain from outer waters. The lowest was given outer waters, as were any close second and any likely form with one or two more bound waters, which may last only among outer ones. The lowest of those was then taken, by that method and the potential's vibrations, or by DFT's own where those were in doubt. It's used in every method. The model with no outer waters uses the form from which that cluster was begun, which needn't be its own lowest. Except under its clusters, a species is described below as it is with no outer waters.", "outer_waters": "The learned potential searched about 250 arrangements of the outer waters on that form, and B3LYP-D4 relaxed the whole of the likeliest cluster in which the solute keeps its protons and ligands. Its vibrations are from one-sided differences of DFT's forces, less the potential's estimate of their anharmonic error. A solute X has the chemical potential of X(H₂O)₁₂, less that of (H₂O)₁₂ at a twelfth of the liquid's concentration. One minimum so stands for the liquid's many arrangements. Bound waters may come off as it relaxes, which leaves more than 12 outer ones, and those further ones are subtracted at water's own chemical potential. The solute's conformation isn't searched again among the waters, so it may keep an inner hydrogen bond that they would really open. A free ligand, or an ion with only water's ligands, usually has the mean of two or three independent searches. Any CCSD(T) value with outer waters is ωB97M-V's, plus what CCSD(T) changes in the reaction without them, in which each proton is for this counted as H₃O⁺ less H₂O. There is none if a species has another form among the waters.", "free_energies": "All methods share the terms for nuclear motion: a rigid rotor with B3LYP-D4's unscaled harmonic vibrations, from differences of its forces, with Grimme's free-rotor entropy for modes under about 100 cm⁻¹. Small imaginary wavenumbers, which waters' nearly free turns often give, count as real. The terms include the spin's multiplicity and the symmetry number, which for a complex and its clusters is that of its donors on the nearest ideal polyhedron, halved if it's chiral and its ligand isn't. A linear complex has the whole molecule's, if that is larger. Other forms, conformers and orbital degeneracy aren't counted. Solutes are at 1 mol/L, and water is the pure liquid.", "energies": "Final energies are single points by PySCF, in the def2-TZVPD basis with density fitting, in SMD's continuum of water at 25 °C, with SMD18's radii for Br and I and at least 2 Å for each metal. Elements past Kr have def2's scalar-relativistic core potentials, and there is no other relativity, no spin–orbit coupling and no counterpoise correction. The second continuum is C-PCM, with 1.2 times the van der Waals radii (1.32 Å for H, and at least 2.4 Å for metals) and no surface tensions. The values in a vacuum are on the same structures. There most ions with two or more negative charges don't bind their last electrons, which only the basis holds in. CCSD(T) is a composite estimate of its basis limit in a vacuum, with ωB97M-V's solvation energy added: Hartree–Fock in quadruple zeta, MP2's correlation extrapolated from triple and quadruple zeta (both by PySCF), and Psi4's DLPNO-CCSD(T) less its local MP2 in triple zeta, with its normal cut-offs, but for a tight one on pairs and looser ones on triples. The bases are jun-cc-pV(n+d)Z for H, B to F and Al to Cl, cc-pwCVnZ for the d block, and aug-cc-pwCVnZ less its highest diffuse shell for the heavier p block, with core potentials from Cu on. The d block's outer cores and the heavier p block's d shells are correlated, and other cores are frozen. On 14 small reactions of ours, the local approximation was 0.014 eV (0.6% of their mean size) from canonical CCSD(T) on average, and at most 0.04 eV (3%), and bound every complex a little too weakly.", "water": "With outer waters, a water molecule's chemical potential is the step from (H₂O)₁₂ to (H₂O)₁₃, by the means of about 16 searches of each. Without them, it's that of one molecule in the continuum, at 55.34 mol/L.", "properties": "Charges, spins and Wiberg's bond orders are of ωB97M-V's orbitals in SMD, in intrinsic atomic orbitals that are built on the free atoms' Hartree–Fock orbitals. The frontier levels are that calculation's too, where the lowest empty one is often a diffuse state, and the dipole is about the centre of mass.", "tests": "Of 464 species that were searched again with twice the starts, 13 came out over 14 kJ/mol lower with outer waters, which is 2.5 powers of ten in a constant, and 13 as much higher. The largest fall was 25 kJ/mol. Of 925 searches of outer waters on ions that had several, 1 ended over 25 kJ/mol above their middle one, or the lower of two. Such a stray is left out, but wouldn't be noticed in a complex with a ligand, which nearly always has only one. In 189 reactions with no outer waters, ωB97M-V/def2-QZVPPD was 2.9 kJ/mol from the main method on average (4.2% of their free energies' mean size). In 189 reactions with no outer waters, ωB97M-V by Psi4 was 0.9 kJ/mol from the main method on average (1.3% of their free energies' mean size).", "runs": "The runs below include those on rival forms, whose warnings needn't apply to the forms that are used."}, "results": [{"model": "with 12 outer waters", "equation": "[Ga(H₂O)₆]³⁺ + C₃H₅O₃⁻ ⇌ [Ga(C₃H₅O₃)(H₂O)₄]²⁺ + 2 H₂O", "known_error": "Against 553 binding constants that were measured, or follow from measured constants, ωB97M-V's values with 12 outer waters were 2.5 powers of ten off on average (50% of their mean size), with a mean error of +1.8. The other methods' average misses were: PBE0-D3(BJ) 3.3, r²SCAN-D4 2.9, CCSD(T) 2.5 (on 131). Between like-charged cases that differ only in the ion or the ligand, the 2741 changes were off by 67% of their measured mean size, and 92% of the 1754 of a power of ten or more had the right sign. Within one oxidation state, the 2708 changes were off by 67% of their measured mean size, and 92% of the 1736 of a power of ten or more had the right sign. The check of ωB97M-V, whose marks were 2 powers of ten, 50% and 85%, was missed. For the 172 with a ligand that we class, like this one, as binding by two donors, the mean error was +2.3, with a standard deviation of 1.8. For the 51 with this case's charges, the mean error was +0.3, with a standard deviation of 2.1. For the 7 with this ion, the mean error was +3.3, with a standard deviation of 3.2. For the 6 with this ligand, the mean error was +2.2, with a standard deviation of 1.1.", "scatter": "Independent searches of one solute's outer waters scatter by about 6 kJ/mol, which here is a standard deviation of about 1.3 in the value.", "log₁₀ K of binding": {"ωB97M-V": 6.7, "PBE0-D3(BJ)": 8.1, "r²SCAN-D4": 7.2, "CCSD(T)": 8.7}, "agreement": "The 4 methods agree in sign, and span 2.0, or 30% of ωB97M-V's value. They share the structures and the model of the water, whose errors aren't in that spread."}, {"model": "with no outer waters", "equation": "[Ga(H₂O)₆]³⁺ + C₃H₅O₃⁻ ⇌ [Ga(C₃H₅O₃)(H₂O)₄]²⁺ + 2 H₂O", "known_error": "Against 553 binding constants that were measured, or follow from measured constants, ωB97M-V's values with no outer waters were 9.3 powers of ten off on average (185% of their mean size), with a mean error of +9.3. The other methods' average misses were: PBE0-D3(BJ) 10.0, r²SCAN-D4 10.1, LC-ωPBE-D3(BJ) 10.4, CCSD(T) 9.1 (on 188). Between like-charged cases that differ only in the ion or the ligand, the 2741 changes were off by 121% of their measured mean size, and 93% of the 1754 of a power of ten or more had the right sign. Within one oxidation state, the 2708 changes were off by 120% of their measured mean size, and 93% of the 1736 of a power of ten or more had the right sign. The check of ωB97M-V, whose marks were 2 powers of ten, 50% and 85%, was missed. For the 172 with a ligand that we class, like this one, as binding by two donors, the mean error was +9.8, with a standard deviation of 4.6. For the 51 with this case's charges, the mean error was +10.5, with a standard deviation of 5.4. For the 7 with this ion, the mean error was +16.2, with a standard deviation of 8.6. For the 6 with this ligand, the mean error was +6.3, with a standard deviation of 2.4.", "log₁₀ K of binding": {"ωB97M-V": 12.9, "PBE0-D3(BJ)": 12.8, "r²SCAN-D4": 12.4, "LC-ωPBE-D3(BJ)": 13.5, "CCSD(T)": 14.9}, "agreement": "The 5 methods agree in sign, and span 2.5, or 19% of ωB97M-V's value. They share the structures and the model of the water, whose errors aren't in that spread.", "in_another_continuum": {"ωB97M-V in C-PCM": 19.1}}], "free_energy's_parts_kJ_per_mol": {"ωB97M-V energy in a vacuum": -1201.5, "ωB97M-V SMD solvation": 1145.4, "B3LYP-D4 nuclear motion, with spin and symmetry": -17.5, "total with no outer waters": -73.6, "ωB97M-V change to the model with outer waters": 35.2, "total with 12 outer waters": -38.4}, "species": [{"species": "[Ga(H₂O)₆]³⁺", "spin": "singlet", "coordination_number": 6, "shape": "octahedral", "bonds_to_the_centre": [{"donor": "H₂O", "B3LYP-D4_lengths_Å": [1.991, 1.992, 1.993, 1.997, 1.997, 1.997], "ωB97M-V_bond_orders": [0.4, 0.4, 0.4, 0.41, 0.41, 0.41]}], "ωB97M-V_charges_e": {"Ga": 1.45, "H₂O, on average": 0.26}, "most_positive_proton": {"on": "O", "ωB97M-V_charge_e": 0.459, "B3LYP-D4_bond_length_Å": 0.974}, "ωB97M-V_levels_eV": {"highest filled": -13.334, "lowest empty": 0.024}, "ωB97M-V_dipole_D": 5.44, "ωB97M-V_SMD_solvation_energy_kJ_per_mol": -2002.0, "CCSD_T1_diagnostic": 0.0099, "B3LYP-D4_zero_point_energy_kJ_per_mol": 399.4, "symmetry_number": 24, "searched": {"relaxations by the learned potential": 264, "constitutions ranked by DFT": 7, "forms that DFT began to relax": 4}, "its_clusters_with_outer_waters": [{"hydrogen_bonds_given_to_the_outer_waters": 12, "hydrogen_bonds_taken_from_them": 1, "ωB97M-V_charge_on_them_e": 1.03, "B3LYP-D4_bonds_to_the_centre_Å": {"H₂O": [1.981, 1.985, 1.989, 1.994, 2.031, 2.034]}, "ωB97M-V_chemical_potential_less_that_with_no_outer_waters_kJ_per_mol": -91.6}, {"hydrogen_bonds_given_to_the_outer_waters": 12, "hydrogen_bonds_taken_from_them": 2, "ωB97M-V_charge_on_them_e": 1.04, "B3LYP-D4_bonds_to_the_centre_Å": {"H₂O": [1.981, 1.982, 1.991, 1.997, 2.013, 2.026]}, "ωB97M-V_chemical_potential_less_that_with_no_outer_waters_kJ_per_mol": -92.7}, {"hydrogen_bonds_given_to_the_outer_waters": 12, "hydrogen_bonds_taken_from_them": 1, "ωB97M-V_charge_on_them_e": 1.04, "B3LYP-D4_bonds_to_the_centre_Å": {"H₂O": [1.988, 1.988, 1.991, 1.993, 2.008, 2.031]}, "ωB97M-V_chemical_potential_less_that_with_no_outer_waters_kJ_per_mol": -103.5}]}, {"species": "C₃H₅O₃⁻", "spin": "singlet", "the_ligands'_movable_protons_are_on": {"alcohol O": 1}, "most_positive_proton": {"on": "O", "ωB97M-V_charge_e": 0.384, "B3LYP-D4_bond_length_Å": 0.98}, "ωB97M-V_most_negative_donor's_charge_e": -0.77, "ωB97M-V_levels_eV": {"highest filled": -9.584, "lowest empty": 1.134}, "ωB97M-V_dipole_D": 5.83, "ωB97M-V_SMD_solvation_energy_kJ_per_mol": -272.2, "CCSD_T1_diagnostic": 0.0152, "B3LYP-D4_zero_point_energy_kJ_per_mol": 213.9, "symmetry_number": 1, "searched": {"relaxations by the learned potential": 132, "constitutions ranked by DFT": 2, "forms that DFT began to relax": 1}, "its_clusters_with_outer_waters": [{"hydrogen_bonds_given_to_the_outer_waters": 1, "hydrogen_bonds_taken_from_them": 5, "ωB97M-V_charge_on_them_e": -0.31, "ωB97M-V_chemical_potential_less_that_with_no_outer_waters_kJ_per_mol": -4.3}, {"hydrogen_bonds_given_to_the_outer_waters": 1, "hydrogen_bonds_taken_from_them": 6, "ωB97M-V_charge_on_them_e": -0.35, "ωB97M-V_chemical_potential_less_that_with_no_outer_waters_kJ_per_mol": -0.4}, {"hydrogen_bonds_given_to_the_outer_waters": 0, "hydrogen_bonds_taken_from_them": 6, "ωB97M-V_charge_on_them_e": -0.38, "ωB97M-V_chemical_potential_less_that_with_no_outer_waters_kJ_per_mol": -7.4}]}, {"species": "[Ga(C₃H₅O₃)(H₂O)₄]²⁺", "spin": "singlet", "coordination_number": 6, "shape": "octahedral", "opposite_each_other": ["H₂O and H₂O", "H₂O and alcohol OH of C₃H₅O₃", "H₂O and carboxyl O of C₃H₅O₃"], "bonds_to_the_centre": [{"donor": "carboxyl O of C₃H₅O₃", "B3LYP-D4_lengths_Å": [1.913], "ωB97M-V_bond_orders": [0.5]}, {"donor": "alcohol OH of C₃H₅O₃", "B3LYP-D4_lengths_Å": [2.017], "ωB97M-V_bond_orders": [0.37]}, {"donor": "H₂O", "B3LYP-D4_lengths_Å": [1.996, 2.0, 2.018, 2.022], "ωB97M-V_bond_orders": [0.4, 0.4, 0.38, 0.38]}], "ωB97M-V_charges_e": {"Ga": 1.4, "C₃H₅O₃": -0.4, "H₂O, on average": 0.25}, "the_ligands'_movable_protons_are_on": {"alcohol O, bound to the centre": 1}, "most_positive_proton": {"on": "O", "ωB97M-V_charge_e": 0.46, "B3LYP-D4_bond_length_Å": 0.975}, "ωB97M-V_levels_eV": {"highest filled": -10.668, "lowest empty": 0.22}, "ωB97M-V_dipole_D": 22.43, "ωB97M-V_SMD_solvation_energy_kJ_per_mol": -1067.1, "CCSD_T1_diagnostic": 0.0128, "B3LYP-D4_zero_point_energy_kJ_per_mol": 488.4, "symmetry_number": 1, "searched": {"relaxations by the learned potential": 176, "constitutions ranked by DFT": 24, "forms that DFT began to relax": 9}, "B3LYP-D4_harmonic_wavenumbers_cm⁻¹": "20i 57 58 106 125 139 152 167 168 178 182 192 218 224 228 258 263 297 315 357 400 405 417 426 479 496 499 510 519 579 680 729 742 754 771 773 863 930 1035 1098 1107 1226 1318 1331 1377 1390 1438 1450 1585 1586 1591 1603 1708 3046 3101 3138 3152 3701 3710 3714 3717 3727 3770 3784 3786 3789", "B3LYP-D4_atoms_Å": "Ga 0.000 0.000 0.000; O -0.316 -0.157 -1.985; C 0.887 -0.340 -2.777; C 1.198 0.891 -3.613; C 2.020 -0.671 -1.798; O 1.759 -0.531 -0.532; O 3.108 -1.033 -2.231; H 0.730 -1.222 -3.416; H 2.082 0.696 -4.236; H 1.393 1.763 -2.972; H 0.349 1.112 -4.278; O -1.905 0.554 0.227; O 0.423 0.096 1.952; O 0.438 1.964 -0.151; O -0.572 -1.922 0.260; H -0.974 0.403 -2.433; H -2.570 0.046 -0.272; H -2.226 0.610 1.145; H 0.401 0.969 2.383; H -0.030 -0.529 2.547; H 1.377 2.196 -0.045; H -0.071 2.585 0.399; H -1.213 -2.107 0.970; H 0.156 -2.560 0.365", "its_clusters_with_outer_waters": [{"hydrogen_bonds_given_to_the_outer_waters": 9, "hydrogen_bonds_taken_from_them": 4, "ωB97M-V_charge_on_them_e": 0.69, "B3LYP-D4_bonds_to_the_centre_Å": {"carboxyl O of C₃H₅O₃": [1.971], "alcohol OH of C₃H₅O₃": [2.003], "H₂O": [1.972, 1.974, 2.025, 2.031]}, "ωB97M-V_chemical_potential_less_that_with_no_outer_waters_kJ_per_mol": -82.8}], "the_first_cluster's_B3LYP-D4_atoms_Å": "Ga 0.000 0.000 0.000; O -0.593 0.018 -1.913; C 0.435 -0.150 -2.898; C 0.635 1.108 -3.737; C 1.720 -0.539 -2.164; O 1.709 -0.439 -0.877; O 2.704 -0.920 -2.808; H 0.162 -1.000 -3.543; H 1.427 0.936 -4.478; H 0.915 1.960 -3.101; H -0.294 1.350 -4.273; O -1.828 0.411 0.620; O 0.720 -0.002 1.836; O 0.454 1.974 -0.147; O -0.383 -1.985 0.115; H -1.353 0.643 -2.196; H -2.586 0.044 0.071; H -2.019 0.189 1.579; H 1.395 0.708 2.002; H 1.069 -0.884 2.190; H 1.114 2.281 0.521; H -0.338 2.573 -0.125; H -0.809 -2.263 0.981; H 0.448 -2.539 0.044; O -1.347 -2.660 2.487; H -1.983 -3.385 2.577; H -1.802 -1.844 2.816; O 1.839 -3.454 0.208; H 1.745 -4.414 0.121; H 2.654 -3.206 -0.307; O 1.441 -2.348 2.739; H 0.512 -2.638 2.859; H 1.719 -2.805 1.913; O -5.052 -0.033 3.593; H -5.492 0.619 3.024; H -5.523 -0.864 3.422; O -2.374 -2.675 -1.750; H -2.718 -3.551 -1.520; H -1.624 -2.522 -1.134; O -2.396 -0.233 3.114; H -1.934 0.265 3.807; H -3.367 -0.149 3.306; O -3.757 -0.505 -0.936; H -3.381 -1.366 -1.262; H -4.621 -0.706 -0.548; O -2.602 1.523 -2.437; H -2.469 2.246 -1.787; H -3.242 0.918 -2.001; O 4.064 0.415 0.345; H 3.291 0.000 -0.099; H 4.438 -0.285 0.901; O 4.036 -2.740 -1.210; H 3.679 -2.030 -1.796; H 4.679 -2.291 -0.641; O -1.949 3.145 -0.225; H -2.294 2.471 0.390; H -2.242 4.004 0.118; O 2.416 2.046 1.728; H 2.785 2.624 2.413; H 3.172 1.563 1.301"}], "run_times": ["a search by a learned potential (OrbMol-v2, with a cheap continuum), with single points by B3LYP-D4 in C-PCM water in PySCF, 3 runs (3 to 22 atoms): 18 to 231 s each on 8 vCPUs (AMD EPYC).", "relaxation of the likeliest forms by B3LYP-D4 in C-PCM water, in PySCF, 2 runs (19 to 27 atoms): 287 to 751 s each on 8 vCPUs (AMD EPYC).", "a search by a learned potential (OrbMol-v2, with a cheap continuum), with single points and forces by B3LYP-D4 in C-PCM water in PySCF, 2 runs (22 to 27 atoms): 124 to 879 s each on 8 vCPUs (AMD EPYC, Intel Xeon).", "relaxation of the likeliest forms by B3LYP-D4 in C-PCM water, in PySCF, 2 runs (3 to 11 atoms): 17 to 46 s each on 4 vCPUs (AMD EPYC).", "vibrations by B3LYP-D4 in C-PCM water, in PySCF, 2 runs (3 to 11 atoms): 5 to 102 s each on 4 vCPUs (AMD EPYC, Intel Xeon).", "def2-TZVPD single points in PySCF, in four functionals in SMD water, and in ωB97M-V also in C-PCM and a vacuum, 9 runs (3 to 27 atoms): 11 to 1,099 s each on 4 vCPUs (AMD EPYC, Intel Xeon).", "vibrations by B3LYP-D4 in C-PCM water, in PySCF, 2 runs (19 to 24 atoms): 291 to 821 s each on 16 vCPUs (AMD EPYC, Intel Xeon).", "a search of outer waters by a learned potential (OrbMol-v2, with a cheap continuum), 7 runs (47 to 60 atoms): 715 to 1,373 s each on 32 vCPUs (AMD EPYC, Intel Xeon).", "relaxation with outer waters by B3LYP-D4 in C-PCM water, in PySCF, 7 runs (47 to 60 atoms): 495 to 1,303 s each on 16 vCPUs (AMD EPYC, Intel Xeon).", "vibrations with outer waters by B3LYP-D4 in C-PCM water, in PySCF, 12 runs (47 to 60 atoms): 1,542 to 2,632 s each on 32 vCPUs (AMD EPYC, Intel Xeon).", "def2-TZVPD single points in PySCF, in three functionals in SMD water, 6 runs (47 to 55 atoms): 675 to 1,044 s each on 16 vCPUs (AMD EPYC).", "def2-TZVPD single points in PySCF, in three functionals in SMD water (60 atoms): 929 s on 32 vCPUs (AMD EPYC)."]}